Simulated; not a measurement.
{"formula": "Cu2MgO4", "space_group": "I4_1/a", "property": "point defect", "of": {"defect": "interstitial Mg"}, "method": {"name": "HSE06 supercell at one k-point, with the atoms held where r²SCAN left them after a search in PBEsol, and corrected for its size", "program": "VASP 6.6.1, with our DFT code for the band gap and the permittivities, and pydefect 0.10.1 for the correction"}, "notes": ["Charges from +2 to 0 were calculated, in a supercell of 84 atoms whose images lie 9.7 Å apart. There, at one mean-value k-point, away from Γ, VASP relaxed eight defect structures with PBEsol, and then, with r²SCAN, the best at each charge that the defect held. A relaxation stops, often at its first step in the second functional, once it is predicted to gain under 4 meV more in the first or 8 meV in the second, and that gain is counted. One that runs out of steps may have up to 50 meV left. The size correction (after Kumagai and Oba) uses a static permittivity of 11 to 24 by axis.", "Only its likeliest places were calculated, so a lower one may have been missed. Only the nearest neighbours are listed, so longer bonds may be left out.", "The remaining notes are on the crystal's structure and ground state.", "In our tests on oxides and fluorides of Cu or Ag that is beyond divalent, the gap in r²SCAN was typically 45 to 65% narrower than HSE06's, which may itself be too wide."], "caution": "Some of these results are doubtful; see the notes after them.", "structure": {"origin_choice": 2, "cell": {"a": 5.368, "c": 9.313}, "sites": [["Cu", "8c", 0, 0, 0], ["Mg", "4b", 0, 0.25, 0.625], ["O", "16f", 0.1569, 0.0468, 0.8272]], "relaxed_in": "r²SCAN", "starting_structure": "a calculated one from the Alexandria database"}, "values": {"host_band_gap_eV": 2.12, "stable_charges": [2, 1, 0], "further_charges_may_be_stable": true, "transition_levels": [{"charges": "+2/+1", "above_valence_band_eV": null, "below_conduction_band_eV": null}, {"charges": "+1/0", "above_valence_band_eV": null, "below_conduction_band_eV": null}]}, "ground_state": {"method": "r²SCAN", "program": "our DFT code", "energy_above_hull_meV_per_atom": 12, "magnetic_order": "none"}, "notes_on_the_results": {"notes": ["VASP then ran HSE06 on two of the defect's structures and on the perfect cell, with the atoms held. Those are the states that were stable in r²SCAN or might become so, and the hybrid hasn't tested any other charge. The valence-band top is the perfect cell's highest level, moved by r²SCAN's step from its k-point to the true top, and the gap of 2.1 eV is HSE06's by our DFT code.", "A carrier is widely spread in the hybrid. In so small a cell its exchange with itself and the size correction then make its level too deep, so that isn't settled.", "As the Fermi level rises through the gap, the defect's charge goes from +2 to +1, then 0. (+2/+1) isn't settled, and came out 1.63 eV above the valence-band top and 0.49 eV below the conduction-band bottom. (+1/0) isn't settled: at a charge of 0, a further electron may well be held like the one before it, but this method can't show by how much. It isn't known whether the defect can turn negative.", "Counting from the valence-band top, the study from r²SCAN's energies, in the same gap, has (+2/+1) not settled; (+1/0) not settled. Not all of that study's levels are settled.", "At a charge of +2, it has 4 O at 1.86 to 2.23 Å, and one Mg atom has moved 1.0 Å away from it. At a charge of +1, with one unpaired electron and 37% of the atoms' spin on two Cu, it has 4 O at 1.87 to 2.22 Å, and one Mg atom has moved 1.0 Å away from it.", "At a charge of +1 a carrier has a wide orbital, which in so small a cell gains up to 0.16 eV too much by exchange with itself, so it may be bound that much less."], "on_the_method": {"known_error": "This sort of defect wasn't checked systematically, but donors' levels deeper than 0.1 eV were 0.3 eV from measured ones on average, and anion vacancies' 0.5 eV."}}, "run_times": {"this_property": ["Our DFT code, r²SCAN single point (14 atoms, 75 k-points): 3 s on 4 vCPUs (AMD EPYC).", "Our DFT code, HSE06 single point with band energies (14 atoms, 5×5×5 k-mesh, bands at 1 k-point): 47 s on 16 vCPUs (Intel Xeon).", "Our DFT code, r²SCAN single point with band energies (14 atoms, 128 k-points, bands at 4 k-points): 4 s on 4 vCPUs (AMD EPYC).", "Our DFT code, r²SCAN DFPT Γ-point phonons, permittivity and Born charges with their ground state (14 atoms, 6×6×6 k-mesh, further k-points of its own for the field's response): 47 s on 16 vCPUs (AMD EPYC).", "pydefect, finite-size charge corrections, 10 runs: 2 to 3 s each on 4 vCPUs, summing to 25 s.", "Its runs, timed or not, include those on the perfect crystal, and the semilocal search for the defect's structures."]}}